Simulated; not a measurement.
{"formula": "BaBPO5", "space_group": "P3_221", "property": "surface energy and band edges", "of": {"face": "(1 1 -2 0)", "terminations": ["2 O, with BaP at 0.76 Å, 2 O at 1.76 Å and 2 B at 3.23 Å beneath it as cut", "2 O, with 2 O at 0.90 Å, Ba2P2 at 1.15 Å, 2 O at 1.53 Å, B at 1.88 Å, O at 2.26 Å, 2 O at 2.39 Å and 2 O at 2.69 Å beneath it as cut"]}, "method": {"name": "r²SCAN on a slab, with HSE06 for the band edges that are marked so", "program": "dft", "known_error": "In our tests on ten faces, ionisation energies were on average 0.4 eV off in HSE06 and 0.8 in r²SCAN, and up to 1.1 and 1.7 too low (MgO), and seven faces' affinities 0.3 and 0.4 eV off on average, and up to 0.9 and 1.2; the surface energy is untested."}, "notes": ["The band edges are the crystal's own, and leave out the face's states in the gap, which either side may hold.", "The cut isn't flat, but goes round some atoms.", "The cut breaks 18.5 Ba–O (2.68 to 2.92 Å) bonds per nm², for the two new faces together.", "The slab's two sides differ, so its energy and stress are their means, and any pair of numbers is in the order of the terminations.", "The slab is bare and stoichiometric. A learned potential (PET-OMat) chose its cut and starting positions, from which r²SCAN relaxed it, with its middle held. A reconstruction may have been missed.", "The remaining notes are on the crystal's structure and ground state.", "The gap in r²SCAN is typically 20 to 30% too narrow, by our tests."], "caution": "Some of these results are doubtful; see the notes after them.", "structure": {"cell": {"a": 7.136, "c": 6.996}, "sites": [["Ba", "3a", 0.3939, 0, "2/3"], ["B", "3a", 0.9069, 0, "2/3"], ["P", "3b", 0.3891, 0, "1/6"], ["O", "3b", 0.9596, 0, "1/6"], ["O", "6c", 0.1391, 0.3216, 0.9633], ["O", "6c", 0.1433, 0.5702, 0.7006]], "relaxed_in": "r²SCAN", "starting_structure": "a measured one from the Crystallography Open Database", "slab": {"atoms": 120, "thickness_A": 17.8, "surface_cell": {"a": 7.0, "b": 12.36, "gamma": 90.0}}}, "values": {"mean_surface_energy_J_per_m2": 0.65, "ionisation_energy_eV": [7.01, 7.15], "electron_affinity_eV": [0.61, 0.75], "ionisation_energy_hse06_eV": [7.86, 8.0], "electron_affinity_hse06_eV": [0.33, 0.47], "filled_surface_states_above_valence_top_eV": 0.49, "empty_surface_states_below_conduction_bottom_eV": 0.77, "mean_tensile_surface_stress_averaged_over_directions_N_per_m": 1.0, "outer_atoms_move_out_from_slab_middle_A": [{"O": -0.06}, {"O": -0.12}]}, "ground_state": {"method": "r²SCAN", "program": "dft", "energy_above_hull_meV_per_atom": 0, "magnetic_order": "none"}, "notes_on_the_results": {"notes": ["The lowest of the face's empty states lies only 1.38 eV under the lower of the two vacuum levels. If it's on that side, it may reach well outside the face.", "The gap is wider than any in our tests, so the band edges may be off by more than in those.", "Another cut of this face, which the learned potential puts about as low or lower, wasn't calculated to the end or failed a check."]}, "run_times": {"this_property": ["The learned potential PET-OMat, first guess at the structure, which DFT may not use (24 atoms): 15 s on 4 vCPUs (AMD EPYC).", "The learned potential PET-OMat, screening and relaxations of candidate slabs, 3 runs (at most 128 atoms): from 2.5 min (1 face) to 11 min (12 faces) on 16 vCPUs (AMD EPYC), summing to 17 min.", "r²SCAN relaxation in a fixed cell, 6 runs (cell with vacuum): from 37 s (48 atoms, 9 k-points, 7 steps) to 2.6 min (192 atoms, 3 k-points, 6 steps) on 16 vCPUs (AMD EPYC), summing to 7.9 min.", "r²SCAN single point, 13 runs: from 17 s (72 atoms, 6 k-points, cell with vacuum) to 3.6 min (192 atoms, 6 k-points, cell with vacuum) on 16 vCPUs (AMD EPYC), summing to 18 min.", "r²SCAN single point, 4 runs: from 25 s (24 atoms, 36 k-points) to 40 s (24 atoms, 66 k-points) on 4 vCPUs (AMD EPYC), summing to 2.3 min.", "r²SCAN single point with band energies, 3 runs (cell with vacuum): from 2.6 min (120 atoms, 6 k-points, bands at 17 k-points) to 9.3 min (192 atoms, 6 k-points, bands at 11 k-points) on 16 vCPUs, summing to 15 min.", "r²SCAN single point with band energies, 2 runs (24 atoms, bands at 1 k-point): 12 s (18 k-points) and 13 s (3×3×3 k-mesh) on 4 vCPUs (AMD EPYC).", "HSE06 single point (24 atoms, 18 k-points): 18 s on 16 vCPUs (AMD EPYC).", "HSE06 single point, 2 runs (cell with vacuum): 8.4 min (72 atoms, 2 k-points) and 8.7 min (48 atoms, 4 k-points) on 16 vCPUs (AMD EPYC).", "HSE06 single point (120 atoms, 2 k-points, cell with vacuum): 32 min on 32 vCPUs (Intel Xeon).", "Together these used 37 vCPU-hours.", "These runs were for 4 cuts of its faces together."]}}